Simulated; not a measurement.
{"formula": "ZnSnVF6", "space_group": "P-31c", "property": "magnetic ground state among collinear orders", "method": {"name": "r²SCAN+U (U = 1 eV on V)", "program": "dft", "known_error": "On oxides and halides with a U in our tests, it told rightly whether a magnet has a net moment or is an antiferromagnet in 158 of 184, missed measured ordered moments by 0.3 μB on average, and gave an order to 10 of 11 that really have none. Its competing phases and elements may have used one too. Put on one zero, their energies agreed within 0.13 meV per atom in nine of ten, but about one magnetic run in fifty ended in another state."}, "notes": ["The moments are spins alone, and a site's is that within a sphere whose radius is about 0.4 of its atom's shortest bond.", "The values with spin–orbit coupling rest on a further run, with no atom moved and the spins started along c. All the others leave it out.", "In our tests on five chlorides and bromides, the gap in r²SCAN with a U was up to 1.5 eV too narrow. We have tested no fluoride, whose gap may be several eV too narrow."], "caution": "Some of these results are doubtful; see the notes after them.", "structure": {"cell": {"a": 5.416, "c": 10.153}, "sites": [["Zn", "2c", "1/3", "2/3", 0.25], ["Sn", "2b", 0, 0, 0], ["V", "2d", "2/3", "1/3", 0.25], ["F", "12i", 0.0072, 0.362, 0.1414]], "relaxed_in": "r²SCAN+U (U = 1 eV on V)", "starting_structure": "a calculated one from the Alexandria database"}, "values": {"magnetic_order": "ferromagnetic", "kind_of_order_is_decided_in_this_method": false, "net_moment_μB_per_formula_unit": 3.0, "magnetisation_T": 0.27, "site_moments_μB": {"V": 2.28}, "with_spin_orbit": {"sizes_of_spin_moments_μB": {"V": 2.28}, "net_spin_moment_μB_per_formula_unit": 3.0}, "without_it_on_the_same_k_points": {"sizes_of_spin_moments_μB": {"V": 2.28}, "net_spin_moment_μB_per_formula_unit": 3.0}, "list_of_orders": [{"order": "parallel spins", "energy_meV_per_magnetic_atom": 0}, {"order": "spins opposed in none of the V–V pairs at 5.42 Å and half at 5.96 Å", "energy_meV_per_magnetic_atom": 0.1}, {"order": "spins opposed in 2/3 of the V–V pairs at 5.42 Å and 2/3 at 5.96 Å", "energy_meV_per_magnetic_atom": 0.1}, {"order": "spins opposed in 2/3 of the V–V pairs at 5.42 Å and half at 5.96 Å", "energy_meV_per_magnetic_atom": 0.2}]}, "ground_state": {"method": "r²SCAN+U", "program": "dft", "energy_above_hull_meV_per_atom": 76}, "notes_on_the_results": {"notes": ["By their coarse meshes of k-points, the list's energies can be several meV off.", "The lowest orders that were compared lie within 1 meV per magnetic atom of each other, so in this method the crystal would order only below about 10 K, if at all, unless other pairs of spins couple more strongly.", "The magnetic order is undecided, since the lowest states are too close to rank with confidence. One of them has opposed spins and no net moment, and the values are for another.", "This is the lowest state found from seven collinear starts. The list's distances and energies, per V, are from rougher runs with fewer k-points, on the structure relaxed from parallel spins. The gap depends on the order: in r²SCAN+U and on the same k-points, another state, with opposed spins and no net moment, has a gap that is 0.11 eV wider. The list leaves out further states, from +0.2 up."]}}